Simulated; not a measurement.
{"material": "amorphous SiO₂/largely crystalline HfO₂ with an oxide layer of Tb", "family": "dipole layers between amorphous silica and largely crystalline hafnia", "design": {"dopant": "Tb", "codopant": null, "share": 50}, "added_cations_1e14_per_cm2": {"Tb": 7.26}, "method": "Learned potentials made this structure. NEP89 quenched the two films, and PET-MAD relaxed them, and then, with every mass set to 25 u, melted the middle of the stack at 5000 K, held it at 3200 K for 4.5 ps, cooled it to 1400 K in 9 ps and then to 100 K, and relaxed it. r²SCAN in our DFT code at 500 eV (PAW, Γ point, dipole correction) then relaxed it for up to 12 steps, towards 0.12 eV/Å. Atoms tagged 0 stayed where the potentials put them, and those tagged 2 moved as one body. The undoped stacks' and crystalline oxides' values were calculated beforehand in our DFT code, with the same PAW files. A threshold shift is the vacuum step of a blank, which is the same stack with a layer of HfO₂, less this stack's. The learned potential is poor for open 4f shells, so it melted Y in place of Tb, and only the DFT relaxation tells the two apart. There Tb is trivalent, with its 4f electrons held in the core, so their levels are left out of the gap.", "check_against_measurements": "This method missed its check: for six elements, differences between mean shifts were 0.32 V off, where 0.25 was allowed and predicting no change gives 0.44. That supports a large change's direction, and not its size. The other quantities are unchecked. No measured shift was compared for Tb.", "limits": "There is no silicon channel, gate metal or fixed charge, and the layer was put at the interface by hand. The potentials have no explicit long-range electrostatics. PET-MAD's energies favour large dipoles more than r²SCAN's do, so it probably exaggerates differences between layers. The slab's free faces can set its gap. The melt's height is fixed by an assumed volume for each oxide, which the added thickness mostly repeats.", "note": "This is one small glass. Its step scatters from glass to glass by 0.6 to 1.2 V, depending on the layer, so only the mean of many is a prediction. A state's shares are as our DFT code divides it among the atoms, and another division would give other shares.", "caution": "Some of these results are doubtful; see the notes after them.", "zero_of_the_shifts": "The blank only adds HfO₂ to HfO₂, which should shift nothing, yet its vacuum step lies 0.26 ± 0.05 V from that of the stack with no layer, for an unknown cause. So the zero of these shifts is unsure by about that much, and those from the blank were mostly more negative than the measured ones.", "threshold_shift_of_all_cells_V": {"mean": -0.387, "standard_error": 0.08, "cells": 128, "mean_from_the_stack_with_no_layer": -0.123}, "r2SCAN": {"vacuum_step_hafnia_less_silica_eV": -2.234, "slab_gap_eV": 3.355, "highest_filled_state_shares": {"O": 0.94, "Si": 0.01, "Hf": 0.0, "Tb": 0.05}, "lowest_empty_state_shares": {"O": 0.4, "Si": 0.0, "Hf": 0.59, "Tb": 0.01}, "threshold_shift_V": 0.626, "largest_force_left_eV_per_angstrom": 0.853, "dopants": {"Tb": {"effective_coordination_number": 5.28, "oxygen_bond_angstrom": 2.276, "share_of_its_oxygens_on_Si": 0.45, "share_of_its_oxygens_on_Hf": 0.52}}, "Si_O_Si_bridges": 42, "oxygens_on_one_Si": 12, "O_O_bonds": 0}, "structure_from_the_learned_potentials": {"cell_angstrom": [10.5, 10.5, 29.0], "elements": "O O O Si O Si O Si O O O Si Si O Si O Si O O Si O O O Si Si O O O Si Si O Si O Si O Si O Si O Si O O Si O Si O O O O Si O O O O O O O O O O Si O Si O Si O O O O O Si O Hf Hf O Hf O O O O O O Hf O Hf Hf O Hf O Hf O O O O O Hf Hf Hf O O Hf O Hf O O O O Hf Hf O O O Hf O O O Hf O O Hf O O O Hf O O O O O O Hf O Hf O O O Hf O O Hf O O Hf O O O Tb O O Tb Tb O Tb O O Tb Tb O Tb Tb O O O O", "tags": "11101001101000111110100100000011100101010110010010110101001111001000111022211212212212111122111211121212112121212212112221222121211121221212122111111111111111111111", "positions_angstrom": [[2.542, 5.927, 9.898], [7.134, 10.286, 11.528], [4.65, 0.204, 9.723], [3.048, 6.274, 8.404], [5.789, 5.908, 9.826], [3.704, 4.766, 5.938], [3.866, 1.414, 7.449], [8.468, 0.668, 11.285], [3.835, 9.547, 12.018], [5.513, 8.206, 5.324], [6.8, 5.038, 12.132], [8.765, 9.824, 6.256], [5.03, 0.634, 8.266], [2.208, 0.648, 5.5], [3.541, 0.097, 10.898], [8.673, 1.932, 12.298], [5.648, 7.277, 8.962], [0.391, 7.64, 11.823], [8.471, 1.366, 9.801], [8.962, 6.721, 6.448], [8.407, 8.019, 11.137], [8.94, 5.704, 7.727], [10.147, 10.12, 5.412], [3.901, 2.684, 16.068], [7.987, 1.631, 8.243], [7.657, 6.452, 5.477], [0.04, 3.918, 8.884], [5.44, 9.821, 7.374], [5.764, 9.775, 5.767], [8.961, 4.293, 8.524], [6.025, 8.001, 12.54], [6.885, 8.648, 11.364], [0.63, 1.354, 9.033], [3.611, 1.467, 5.848], [2.461, 5.691, 5.335], [8.12, 5.182, 13.242], [8.666, 0.412, 7.446], [9.957, 2.923, 12.423], [1.766, 6.825, 7.582], [0.957, 10.239, 9.064], [6.324, 6.992, 7.521], [7.912, 4.344, 9.798], [3.745, 3.118, 10.926], [6.371, 1.542, 8.316], [6.106, 6.777, 5.916], [9.736, 10.182, 11.657], [8.414, 3.063, 7.594], [5.112, 5.533, 5.512], [2.194, 10.175, 10.08], [1.471, 6.856, 5.973], [6.254, 8.451, 9.854], [10.4, 9.085, 9.535], [4.819, 0.511, 5.172], [3.014, 3.936, 15.458], [8.879, 8.308, 6.852], [5.326, 3.465, 10.499], [3.632, 4.993, 7.559], [3.628, 3.132, 5.526], [0.818, 7.661, 16.189], [0.487, 2.982, 11.174], [9.901, 8.656, 11.02], [7.392, 4.275, 14.408], [1.202, 9.896, 5.918], [1.726, 8.403, 5.439], [6.477, 4.654, 10.539], [1.096, 9.805, 7.523], [4.09, 7.516, 8.602], [7.354, 10.024, 5.44], [0.427, 2.626, 13.626], [3.576, 1.619, 11.517], [0.975, 2.809, 9.646], [10.402, 6.494, 5.706], [4.029, 9.535, 23.394], [9.286, 9.53, 23.406], [5.176, 0.782, 23.828], [5.242, 7.436, 17.155], [1.613, 4.226, 20.151], [0.249, 2.53, 22.01], [1.475, 6.01, 18.332], [5.501, 6.034, 22.009], [5.172, 4.285, 23.823], [7.018, 3.118, 17.842], [4.025, 6.032, 23.394], [8.031, 2.53, 21.823], [3.069, 2.445, 19.656], [1.367, 0.782, 22.292], [4.123, 4.26, 19.92], [3.111, 9.516, 19.759], [9.187, 9.554, 14.754], [7.83, 6.165, 19.701], [0.252, 9.532, 22.011], [8.027, 6.034, 21.823], [5.186, 6.329, 15.43], [6.756, 4.263, 20.156], [3.446, 4.182, 12.119], [1.361, 7.781, 22.288], [5.428, 4.37, 18.426], [0.416, 4.175, 18.479], [3.998, 5.745, 17.779], [2.735, 0.787, 23.767], [8.844, 0.226, 16.16], [10.429, 7.776, 23.821], [2.961, 6.117, 19.664], [5.171, 7.782, 23.825], [6.596, 6.004, 18.106], [7.14, 0.802, 19.985], [7.99, 0.782, 23.785], [0.47, 0.791, 18.503], [4.026, 2.532, 23.396], [1.577, 0.82, 20.206], [2.774, 6.028, 21.805], [4.08, 7.872, 19.119], [1.363, 4.28, 22.289], [2.78, 9.543, 21.806], [2.923, 6.273, 13.681], [5.507, 9.535, 22.015], [7.918, 2.606, 19.648], [1.697, 7.794, 20.197], [2.732, 4.283, 23.762], [9.283, 2.528, 23.406], [0.246, 6.029, 22.006], [6.661, 7.8, 20.264], [7.986, 7.783, 23.78], [6.617, 4.283, 22.305], [10.428, 4.279, 23.824], [1.652, 2.459, 18.134], [2.779, 2.53, 21.805], [9.742, 2.326, 19.005], [2.732, 7.784, 23.757], [5.276, 2.983, 15.264], [7.589, 9.34, 19.318], [0.459, 0.593, 16.494], [9.281, 6.028, 23.405], [1.768, 9.632, 18.246], [7.985, 4.281, 23.779], [8.035, 9.54, 21.824], [7.295, 2.812, 15.828], [10.433, 0.779, 23.826], [8.968, 7.737, 19.246], [6.621, 0.783, 22.309], [4.087, 0.735, 19.597], [5.506, 2.532, 22.016], [6.616, 7.783, 22.306], [9.203, 4.824, 19.197], [6.606, 8.878, 17.711], [7.018, 0.889, 15.878], [4.062, 8.234, 13.631], [3.886, 8.45, 16.122], [4.227, 2.864, 17.683], [1.787, 5.712, 11.782], [2.351, 5.992, 16.062], [9.19, 2.258, 15.899], [10.384, 7.991, 14.082], [2.577, 3.155, 9.727], [9.258, 10.111, 18.203], [2.208, 9.792, 15.904], [4.841, 4.807, 13.912], [8.726, 6.531, 13.796], [0.973, 2.604, 15.569], [0.37, 7.892, 18.286], [1.935, 8.972, 14.056], [3.043, 1.375, 15.76], [0.571, 4.52, 16.532], [9.388, 4.447, 12.498]]}, "structure_after_r2SCAN": {"cell_angstrom": [10.5, 10.5, 29.0], "elements": "O O O Si O Si O Si O O O Si Si O Si O Si O O Si O O O Si Si O O O Si Si O Si O Si O Si O Si O Si O O Si O Si O O O O Si O O O O O O O O O O Si O Si O Si O O O O O Si O Hf Hf O Hf O O O O O O Hf O Hf Hf O Hf O Hf O O O O O Hf Hf Hf O O Hf O Hf O O O O Hf Hf O O O Hf O O O Hf O O Hf O O O Hf O O O O O O Hf O Hf O O O Hf O O Hf O O Hf O O O Tb O O Tb Tb O Tb O O Tb Tb O Tb Tb O O O O", "tags": "11101001101000111110100100000011100101010110010010110101001111001000111022211212212212111122111211121212112121212212112221222121211121221212122111111111111111111111", "positions_angstrom": [[2.552, 5.953, 9.895], [6.987, 10.211, 11.621], [4.614, 0.319, 9.734], [3.048, 6.274, 8.404], [5.843, 5.946, 9.855], [3.704, 4.766, 5.938], [3.866, 1.414, 7.449], [8.295, 0.622, 11.308], [3.908, 9.688, 11.964], [5.513, 8.206, 5.324], [6.99, 5.04, 12.068], [8.765, 9.824, 6.256], [5.03, 0.634, 8.266], [2.208, 0.648, 5.5], [3.5, 0.239, 10.887], [8.478, 1.92, 12.276], [5.638, 7.283, 8.946], [0.293, 7.704, 11.679], [8.397, 1.279, 9.819], [8.962, 6.721, 6.448], [8.279, 8.011, 11.07], [8.94, 5.704, 7.727], [10.147, 10.12, 5.412], [3.368, 3.363, 15.89], [7.987, 1.631, 8.243], [7.657, 6.452, 5.477], [0.04, 3.918, 8.884], [5.44, 9.821, 7.374], [5.764, 9.775, 5.767], [8.961, 4.293, 8.524], [5.862, 7.79, 12.483], [6.728, 8.586, 11.361], [0.6, 1.408, 9.065], [3.611, 1.467, 5.848], [2.461, 5.691, 5.335], [8.187, 5.248, 13.285], [8.666, 0.412, 7.446], [9.859, 2.729, 12.534], [1.766, 6.825, 7.582], [0.933, 10.302, 9.048], [6.324, 6.992, 7.521], [7.931, 4.307, 9.793], [3.719, 3.256, 11.02], [6.371, 1.542, 8.316], [6.106, 6.777, 5.916], [9.564, 10.114, 11.727], [8.414, 3.063, 7.594], [5.112, 5.533, 5.512], [2.148, 10.243, 10.106], [1.471, 6.856, 5.973], [6.149, 8.501, 9.84], [10.287, 9.221, 9.494], [4.819, 0.511, 5.172], [2.301, 4.491, 15.418], [8.879, 8.308, 6.852], [5.309, 3.532, 10.543], [3.632, 4.993, 7.559], [3.628, 3.132, 5.526], [0.324, 8.284, 15.983], [0.258, 3.018, 11.23], [9.762, 8.671, 10.905], [7.158, 4.791, 14.448], [1.202, 9.896, 5.918], [1.726, 8.403, 5.439], [6.514, 4.656, 10.52], [1.096, 9.805, 7.523], [4.09, 7.516, 8.602], [7.354, 10.024, 5.44], [0.301, 2.085, 13.614], [3.538, 1.736, 11.569], [0.905, 2.848, 9.745], [10.402, 6.494, 5.706], [3.508, 10.183, 23.231], [8.765, 10.178, 23.243], [4.655, 1.43, 23.665], [4.82, 8.058, 17.022], [1.08, 4.851, 19.987], [-0.272, 3.178, 21.846], [0.969, 6.62, 18.153], [4.98, 6.682, 21.846], [4.651, 4.932, 23.66], [6.501, 3.71, 17.721], [3.504, 6.679, 23.23], [7.511, 3.178, 21.66], [2.524, 3.093, 19.472], [0.846, 1.43, 22.128], [3.588, 4.911, 19.754], [2.591, 10.153, 19.595], [8.67, 9.924, 14.653], [7.33, 6.792, 19.554], [-0.269, 10.179, 21.848], [7.506, 6.681, 21.659], [5.069, 7.145, 15.274], [6.203, 4.899, 20.011], [3.481, 4.398, 12.154], [0.841, 8.428, 22.124], [4.909, 4.99, 18.272], [-0.144, 4.777, 18.314], [3.517, 6.387, 17.578], [2.215, 1.434, 23.603], [8.329, 0.698, 15.966], [9.908, 8.424, 23.658], [2.444, 6.759, 19.497], [4.65, 8.43, 23.661], [6.1, 6.607, 17.972], [6.684, 1.45, 19.839], [7.469, 1.43, 23.621], [-0.034, 1.395, 18.309], [3.505, 3.179, 23.233], [1.033, 1.449, 20.037], [2.254, 6.676, 21.641], [3.571, 8.483, 19.057], [0.842, 4.928, 22.126], [2.26, 10.19, 21.643], [2.866, 6.646, 13.546], [4.986, 10.182, 21.851], [7.437, 3.274, 19.504], [1.162, 8.44, 20.025], [2.211, 4.931, 23.599], [8.763, 3.175, 23.242], [-0.274, 6.677, 21.842], [6.165, 8.437, 20.108], [7.465, 8.43, 23.616], [6.096, 4.93, 22.142], [9.908, 4.926, 23.66], [1.116, 3.085, 17.932], [2.258, 3.177, 21.642], [9.209, 2.91, 18.766], [2.212, 8.432, 23.593], [4.78, 3.811, 15.167], [7.113, 9.976, 19.188], [-0.06, 1.142, 16.309], [8.76, 6.676, 23.242], [1.307, 10.266, 18.037], [7.465, 4.929, 23.616], [7.515, 10.187, 21.66], [6.738, 3.271, 15.753], [9.912, 1.427, 23.663], [8.475, 8.344, 19.112], [6.1, 1.431, 22.145], [3.548, 1.39, 19.468], [4.985, 3.18, 21.852], [6.095, 8.431, 22.143], [8.662, 5.352, 19.176], [6.134, 9.524, 17.59], [6.469, 1.351, 15.726], [3.824, 8.617, 13.721], [3.329, 8.954, 16.072], [3.701, 3.503, 17.526], [1.738, 5.913, 11.769], [1.832, 6.582, 15.934], [8.626, 2.722, 15.698], [10.035, 8.493, 13.824], [2.481, 3.254, 9.886], [8.786, 10.672, 18.04], [1.735, 10.415, 15.622], [5.02, 5.607, 13.59], [8.843, 6.642, 13.575], [0.393, 3.174, 15.383], [-0.144, 8.542, 18.074], [1.647, 9.292, 13.861], [2.629, 1.975, 15.59], [-0.099, 5.147, 16.4], [9.432, 4.216, 13.084]]}, "notes_on_the_results": {"known_limit": "Where our DFT code holds a lanthanide's 4f shell in the core, it uses pslibrary's PAW files with an added f projector. That projector was set by agreement with VASP, so a repeat in VASP isn't wholly independent. "}, "run_times": ["melt and quench of 2 cells with the learned potential PET-MAD, 64 runs (164 atoms): 2,140 to 5,360 s each on 4 vCPUs (AMD EPYC, Intel Xeon).", "r²SCAN relaxation in our DFT code, 128 runs (164 atoms): 125 to 1,209 s each on 16 vCPUs (AMD EPYC, Intel Xeon).", "HSE06 single point in our DFT code, 4 runs (164 atoms): 485 to 1,834 s each on 16 vCPUs (AMD EPYC, Intel Xeon)."]}